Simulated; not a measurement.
{"formula": "WN2", "space_group": "Fd-3m", "property": "refractive index and optical absorption", "method": {"name": "r²SCAN by independent particles, moved to HSE06's gap, without excitons, local fields, phonons or spin–orbit coupling", "program": "dft", "known_error": "In our tests on 54 crystals with direct gaps over 1.2 eV, it missed the refractive index measured below the gap by 3% on average, while Abbe numbers were about a quarter too high, and absorption near the edge was often only half the measured."}, "notes": ["The onsets share the error of HSE06's gap. In our tests on 150 semiconductors to which it gave 1 to 4 eV, HSE06 missed the measured gap by 0.3 eV on average, and was up to about 1 eV too narrow in ionic ones."], "caution": "Some of these results are doubtful; see the notes after them.", "structure": {"origin_choice": 2, "cell": {"a": 8.504}, "sites": [["W", "8a", 0.125, 0.125, 0.125], ["N", "16c", 0, 0, 0]], "relaxed_in": "r²SCAN", "starting_structure": "a calculated one from the Materials Project"}, "values": {"refractive_index_at_long_wavelengths": 2.77, "electronic_permittivity": 7.68, "refractive_index_at_589_nm": 3.49, "abbe_number": null, "onset_of_direct_absorption_at_1_per_μm_eV": 1.41, "onset_above_band_gap_eV": 0.01, "onset_of_direct_absorption_at_10_per_μm_eV": 1.83, "direct_absorption_at_589_nm_per_μm": 15, "efficiency_of_an_ideal_solar_cell_0.5_μm_thick_by_direct_absorption_percent": 32.8}, "ground_state": {"method": "r²SCAN", "program": "dft", "energy_above_hull_meV_per_atom": 166, "magnetic_order": "none"}, "notes_on_the_results": {"notes": ["Every transition is moved up by 0.44 eV, which makes the least direct gap 1.40 eV, as in HSE06. That is also its band gap.", "The transition across r²SCAN's least direct gap, at Γ, is allowed: its Kane energy 2|p|²/m is 4.38 eV, as a mean over polarisations. Several states lie at each end, and the Kane energy is summed over those at one end.", "Up to 8 eV, the mean ε₂, smoothed, has a peak of 11 at 3.3 eV.", "Light of 589 nm lies above the direct gap, so the index there is the real part of a complex one, which we haven't tested and which can change fast with the wavelength. The index doesn't rise from 656 nm to 486, where it is 3.36 and 3.17, so it has no Abbe number.", "Sunlight (AM1.5G) offers 32.9 mA/cm² above the band gap of 1.40 eV, of which a film 500 nm thick on a mirror, with no reflection at its front, absorbs 32.4. With only the radiative loss of a perfect absorber with that gap, a film's efficiency would be 32.8%.", "Spin–orbit coupling, which is left out, narrows the least direct gap by 0.06 eV, and may move the onsets by as much.", "The remaining notes are on the crystal's structure and ground state.", "The crystal's relaxation began in space group Pna2_1 with 12 atoms in the primitive cell, and ended within 0.03 Å of the higher symmetry of space group Fd-3m.", "Another structure of this formula, one from the Materials Project in space group P6_3/mmc, lies 59 meV per atom below the crystal.", "At its size, the gap in r²SCAN is typically 20 to 40% too narrow, by our tests, and can be under half the real one."]}, "run_times": {"this_property": ["HSE06 single point with band energies (6 atoms, 5×5×5 k-mesh, bands at 1 k-point): 18 s on 16 vCPUs (AMD EPYC).", "HSE06 single point (6 atoms, 5×5×5 k-mesh): 40 s on 16 vCPUs (AMD EPYC).", "r²SCAN single point with independent-particle optics, 2 runs (6 atoms, 6×6×6 k-mesh): 7 s (1 k-point for the optics, 20 empty bands) and 27 s (39 empty bands) on 4 vCPUs (AMD EPYC).", "Together these used 18 vCPU-minutes."]}}